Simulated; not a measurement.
{"formula": "Ba2TiO4", "space_group": "P2_1/c", "property": "point defect", "of": {"defect": "La on Ba's site", "site": ["Ba", "4e", 0.0251, -0.0011, 0.3007]}, "method": {"name": "r²SCAN supercell at one k-point, searched from several starting structures in PBEsol, relaxed in VASP, given its energies by single points in our DFT code, corrected for its size, and set against HSE06's band edges, with VASP's changes of energy in a larger supercell of 112 atoms", "program": "VASP 6.6.1 for the supercells' structures, with our DFT code for their energies, our DFT code for the band edges and the permittivity, and pydefect 0.10.1 for the correction", "known_error": "Twenty donors' levels were 0.15 eV from measured ones on average, but the seven deeper than 0.1 eV were 0.4 off and the worst 1.4; formation energies were 0.5 eV off for Schottky and Frenkel pairs, nearly all in halides, and a like calculation of neutral oxygen vacancies was 0.8 eV off; those tests had no larger supercell. All those tests but the oxygen vacancies' had VASP's energies for the supercells, and not our DFT code's. The cells weren't relaxed again in our DFT code, which would usually change the energies only slightly. A capture's relaxation and emission peak are more sensitive to that."}, "notes": ["Where La has a partly filled d or f shell, its levels are less sure, since r²SCAN misplaces such a shell.", "The remaining notes are on the crystal's structure and ground state.", "In a wide-gap oxide of Ti, V, Nb, Ta, Mo or W, the gap in r²SCAN is typically 0 to 15% below the measured edge of absorption, by our tests."], "caution": "Some of these results are doubtful; see the notes after them.", "values": {"host_band_gap_eV": 5.74, "stable_charges": null, "transition_levels": [{"charges": "+1/0", "above_valence_band_eV": 4.57, "below_conduction_band_eV": 1.17, "kind": "electron localised at the defect"}, {"charges": "0/-1", "above_valence_band_eV": null, "below_conduction_band_eV": null}], "formation_energy_with_fermi_level_at_valence_band_top_eV": {"+1": -3.95, "0": 0.62, "-1": null}, "formation_energy_with_fermi_level_in_mid_gap_eV": -1.08, "growth_for_these_energies": {"favours_the_defect": "most", "chemical_potentials_from_elements_at_0_K_eV": {"La": -0.78, "Ba": -0.19}, "in_equilibrium_with": ["solid La₂O₃ from the Materials Project", "solid Ti₂O from the Materials Project", "solid BaLaTi₂O₆ from our own calculations"]}, "unpaired_electrons": {"+1": 0, "0": 1, "-1": 0}, "capture_of_a_carrier": {"charge_before": 0, "captures": "hole", "zero_phonon_line_eV": 4.57, "relaxation_energy_eV": 1.34, "mean_phonon_energy_meV": 62, "huang_rhys_factor": 21.7, "classical_barrier_to_nonradiative_capture_eV": 1.95, "emission_peak_if_radiative_eV": 3.23, "emission_width_at_300_K_eV": 0.74}}, "structure": {"cell": {"a": 6.148, "b": 7.682, "c": 11.873, "beta": 117.45}, "sites": [["Ba", "4e", 0.0251, -0.0011, 0.3007], ["Ba", "4e", 0.3069, 0.1594, 0.0743], ["Ti", "4e", 0.3434, 0.72, 0.0828], ["O", "4e", 0.1424, 0.6755, 0.6375], ["O", "4e", 0.2591, 0.6813, 0.4281], ["O", "4e", 0.2791, 0.0091, 0.5655], ["O", "4e", 0.3336, 0.2397, 0.8116]], "relaxed_in": "r²SCAN", "starting_structure": "a measured one from the Crystallography Open Database"}, "ground_state": {"method": "r²SCAN", "program": "our DFT code", "energy_above_hull_meV_per_atom": 0, "magnetic_order": "none"}, "notes_on_the_results": {"notes": ["Charges from +1 to −3 were calculated, in a supercell of 56 atoms whose images lie 9.8 Å apart. There, at one mean-value k-point, away from Γ, VASP relaxed 71 defect structures with PBEsol, and then, with r²SCAN, the best at each charge that the defect held. A relaxation stops, often at its first step in the second functional, once it is predicted to gain under 4 meV more in the first or 8 meV in the second, and that gain is counted. One that runs out of steps may have up to 50 meV left. The size correction (after Kumagai and Oba) uses a static permittivity of 13.0 to 16.5 by axis. Each of two sites of Ba had its own search through the charges. The numbers here are for the site Ba1, on which the defect costs least in r²SCAN, to within 0.05 eV, at a charge of 0.", "Aligned by the mean electrostatic potential, HSE06's valence-band top lies 0.70 eV below r²SCAN's, and its conduction-band bottom 0.29 eV above r²SCAN's, whose gap is 4.75 eV with the supercell's settings. Unless it is said below, a deep level stays put while those edges move, so its depth changes by that edge's shift.", "The formation energies and levels are from single points in our DFT code with r²SCAN, at the same k-point, on the structures that VASP relaxed: the perfect cell's and the defect's at charges of +1, 0, −1, −2 and −3, and also as the trapped electron distorts it. The elements' energies are our DFT code's too, as the chemical potentials are. The structures, the spins, the orbitals that decide which states count, the changes in the larger supercell and the relaxation that follows a capture are VASP's. So are r²SCAN's own gap and band edges above, and the energy by which the perfect crystal traps a carrier, which therefore compares only roughly with the energies here. Any other structure's energy is VASP's, plus the two codes' difference at the nearest of those charges.", "With r²SCAN, VASP also relaxed the states that are stable or nearly so in a larger supercell, of 112 atoms whose images lie 13.1 Å apart, and corrected them likewise. That changed their energies by −0.01 eV at +1, −0.02 eV at 0 with the electron trapped, +0.02 eV at −1 and −0.04 eV at −2. The results include those changes, while the structures, the relaxation that follows a capture and any other state's energy are the first cell's. Counting from the valence-band top, the first cell alone gave (+1/0) at 4.58 eV; (0/−2) unsettled at 5.69 eV.", "At the level (+1/0) the electron is localised on a single Ti (one with 4 O neighbours). Its energy is taken from the orbital that it fills, in the distorted cell with that orbital empty, since r²SCAN would spread it out, and moves with the conduction-band bottom from r²SCAN to HSE06.", "At a charge of +1, it has 8 O at 2.47 to 2.82 Å, where Ba had 8 O at 2.70 to 2.96 Å. At a charge of −2, with one unpaired electron and 74% of the atoms' spin on two Ti, one La and one Ba, it has 7 O at 2.51 to 2.98 Å, where Ba had 8 O at 2.70 to 2.96 Å (of which 1 O is now 4.24 Å away), and one O atom has moved 1.4 Å away from the defect's site. At a charge of 0 the defect has the localised electron. 77% of its orbital is on one Ti. The Ti's 4 bonds to O, of 1.82 Å, lengthen by between 0.04 and 0.13 Å.", "At a charge of −1 it or the atoms near it can rearrange, but the best such structure that was found misses being stable by 0.31 eV where it comes nearest: it has 7 O at 2.35 to 2.62 Å, where Ba had 8 O at 2.70 to 2.96 Å (of which 1 O is now 3.89 Å away), and 2 O atoms have moved 0.9 to 1.1 Å off their sites.", "At a charge of 0 the defect can capture a hole from the valence-band top, which frees 4.57 eV. The atoms then move, by 3.5 amu^½ Å in mass-weighted distance, and give 1.34 eV to phonons, so the emission peaks at 3.23 eV. Of that relaxation, 0.39 eV is the correction for the cell's size, mostly for the ions' polarisation beyond it. The motion and its forces are only those within the cell. By the forces that set off that motion, the phonons' mean energy is 62 meV, and so the Huang–Rhys factor is 22. That makes the band 0.68 eV wide at half its height in the cold, and 0.74 eV at 300 K. The two states' parabolas cross 2.0 eV up, which is the classical barrier to capture without light. Any error in HSE06's gap passes into these energies. Stiff modes rule the phonons' mean energy, so the Huang–Rhys factor is a lower bound. The hole is taken from its band's edge, though by this method it first traps itself in this crystal, by 0.72 eV, which would lower the zero-phonon line by as much. In our tests in GaN, this method's emission peaks were 0.15 to 0.9 eV too low.", "The levels on the other site are only for information, and are from r²SCAN's energies in the first supercell, counted from HSE06's valence-band top. On Ba2 it costs 0.46 eV more in mid-gap, and has (+1/0) at 4.47 eV.", "At a charge of −2, but for the move of the conduction-band bottom to HSE06's, electrons are bound hardly more deeply than in the perfect crystal, if at all, and may lie on the host. So that charge isn't counted. The closed shell at a charge of −1 came out unstable beside a stable open one, from whose structure it wasn't started. So a lower form or spin of it may have been missed, and its energy and levels aren't settled. By this method an electron also traps itself in the perfect crystal, by 0.67 eV, so no more than the rest of its depth binds it to the defect. Whether a charge more negative than −1 is stable isn't known, since that turns on an energy that this method can't give.", "These numbers aren't settled, and are only for information. The charges that came out stable are +1, 0 and −2. With the Fermi level at the valence-band top, the formation energy came out at 6.61 eV at a charge of −1 and 11.97 eV at −2. Counted from the valence-band top, the runs put the level (0/−2) at 5.67 eV.", "O₂ is taken as no richer than at 1000 K and 1 bar, and all else is at 0 K. With the Fermi level less than 3.95 eV above the valence-band top its energy is below zero, so it would form until it had pushed the Fermi level back.", "This La has its usual valence at a charge of +1, so at −2 the last electrons may be trapped on the host's atoms beside it. Only the nearest neighbours are listed, so longer bonds may be left out. An element's sites are numbered in the order in which the structure lists them. In such a compound of Ti, HSE06's gap may be too wide as well as too narrow, and the levels' depths err with it. The edges' error also passes into the formation energies of charged states, and of those with a shallow or localised carrier."]}, "run_times": {"this_property": ["Our DFT code, r²SCAN single point, 8 runs: from 14 s (28 atoms, 24 k-points) to 96 s (56 atoms, 1 k-point, spin-polarised, charged cell) on 4 vCPUs, summing to 4.8 min.", "Our DFT code, HSE06 single point with band energies (28 atoms, 12 k-points, bands at 7 k-points): 4.8 min on 16 vCPUs (AMD EPYC).", "Our DFT code, r²SCAN single point with band energies (28 atoms, 40 k-points, bands at 4 k-points): 10 s on 16 vCPUs (AMD EPYC).", "Our DFT code, r²SCAN DFPT Γ-point phonons, permittivity and Born charges with their ground state (28 atoms, 24 k-points, further k-points of its own for the field's response): 1.8 min on 16 vCPUs (AMD EPYC).", "pydefect, finite-size charge corrections, 90 runs: 2 to 4 s each on 4 vCPUs, summing to 3.3 min.", "Our DFT code, r²SCAN single point with band energies (28 atoms, 40 k-points, bands at 12 k-points): 30 s on 4 vCPUs (Intel Xeon).", "Its runs, timed or not, include those on the perfect crystal, and any on an element, but not those behind its hull of competing phases."]}}